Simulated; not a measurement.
{"material": "amorphous SiO₂/largely crystalline HfO₂ with an oxide layer of 75% In and 25% Ho", "family": "dipole layers between amorphous silica and largely crystalline hafnia", "design": {"dopant": "Ho", "codopant": "In", "share": 75}, "added_cations_1e14_per_cm2": {"Ho": 1.81, "In": 5.44}, "method": "Learned potentials made this structure. NEP89 quenched the two films, and PET-MAD relaxed them, and then, with every mass set to 25 u, melted the middle of the stack at 5000 K, held it at 3200 K for 4.5 ps, cooled it to 1400 K in 9 ps and then to 100 K, and relaxed it. r²SCAN in our DFT code at 500 eV (PAW, Γ point, dipole correction) then relaxed it for up to 12 steps, towards 0.12 eV/Å. Atoms tagged 0 stayed where the potentials put them, and those tagged 2 moved as one body. The undoped stacks' and crystalline oxides' values were calculated beforehand in our DFT code, with the same PAW files. A threshold shift is the vacuum step of a blank, which is the same stack with a layer of HfO₂, less this stack's. The learned potential is poor for open 4f shells, so it melted Y in place of Ho, and only the DFT relaxation tells the two apart. There Ho is trivalent, with its 4f electrons held in the core, so their levels are left out of the gap.", "check_against_measurements": "This method missed its check: for six elements, differences between mean shifts were 0.32 V off, where 0.25 was allowed and predicting no change gives 0.44. That supports a large change's direction, and not its size. The other quantities are unchecked. No measured shift was compared for Ho. No measured shift was compared for In.", "limits": "There is no silicon channel, gate metal or fixed charge, and the layer was put at the interface by hand. The potentials have no explicit long-range electrostatics. PET-MAD's energies favour large dipoles more than r²SCAN's do, so it probably exaggerates differences between layers. The slab's free faces can set its gap. The melt's height is fixed by an assumed volume for each oxide, which the added thickness mostly repeats.", "note": "This is one small glass. Its step scatters from glass to glass by 0.6 to 1.2 V, depending on the layer, so only the mean of many is a prediction. A state's shares are as our DFT code divides it among the atoms, and another division would give other shares.", "caution": "Some of these results are doubtful; see the notes after them.", "zero_of_the_shifts": "The blank only adds HfO₂ to HfO₂, which should shift nothing, yet its vacuum step lies 0.26 ± 0.05 V from that of the stack with no layer, for an unknown cause. So the zero of these shifts is unsure by about that much, and those from the blank were mostly more negative than the measured ones. This layer's mean shift is negative from the blank and positive from the stack with no layer, so the calculation doesn't show which way it moves a threshold.", "threshold_shift_of_all_cells_V": {"mean": -0.193, "standard_error": 0.067, "cells": 126, "mean_from_the_stack_with_no_layer": 0.059}, "r2SCAN": {"vacuum_step_hafnia_less_silica_eV": -1.893, "slab_gap_eV": 3.44, "highest_filled_state_shares": {"O": 0.95, "Si": 0.0, "Hf": 0.01, "In": 0.04, "Ho": 0.0}, "lowest_empty_state_shares": {"O": 0.57, "Si": 0.04, "Hf": 0.06, "In": 0.32, "Ho": 0.01}, "threshold_shift_V": 0.068, "largest_force_left_eV_per_angstrom": 0.067, "dopants": {"Ho": {"effective_coordination_number": 4.61, "oxygen_bond_angstrom": 2.205, "share_of_its_oxygens_on_Si": 0.5, "share_of_its_oxygens_on_Hf": 0.5}, "In": {"effective_coordination_number": 4.93, "oxygen_bond_angstrom": 2.141, "share_of_its_oxygens_on_Si": 0.32, "share_of_its_oxygens_on_Hf": 0.68}}, "Si_O_Si_bridges": 42, "oxygens_on_one_Si": 12, "O_O_bonds": 0}, "structure_from_the_learned_potentials": {"cell_angstrom": [10.5, 10.5, 29.0], "elements": "O Si O O O O O O Si Si O O O Si O O O Si O O Si O O O Si Si O Si Si Si Si O O O O O O Si Si O Si O Si O O O O O Si Si O O O Si O O O Si O O Si O Si O O Si Si O O O O O Hf O O O Hf O O O O O O O O O Hf O Hf O O O O O O O Hf O O O O O Hf O Hf O O O Hf O Hf Hf Hf O O O Hf O Hf Hf O O O Hf Hf O Hf O Hf O O Hf O O O Hf O Hf Hf Hf O Hf O O In O In O O Ho Ho O In O O O In O O O O In In O", "tags": "11000011000111110101000110110001100010001001010111000100100101010110100021211122221122221212212211122111121222221212111121122122212211111212211111111111111111111111", "positions_angstrom": [[1.45, 8.631, 11.725], [0.796, 1.132, 9.224], [7.84, 9.416, 5.656], [8.157, 5.403, 7.446], [1.144, 0.239, 5.903], [3.814, 4.537, 5.644], [6.237, 10.236, 12.252], [7.192, 0.882, 9.452], [5.002, 1.686, 6.179], [2.759, 5.348, 6.606], [5.724, 2.92, 5.433], [3.727, 2.631, 13.561], [4.815, 0.096, 9.892], [4.924, 9.857, 11.342], [5.458, 6.075, 12.654], [7.349, 6.926, 10.855], [7.448, 3.324, 8.954], [8.612, 5.898, 11.051], [1.737, 1.59, 8.025], [0.667, 0.656, 12.231], [8.158, 5.497, 5.818], [0.932, 2.723, 5.705], [3.029, 6.828, 6.025], [9.219, 5.175, 9.735], [10.358, 8.236, 11.718], [9.995, 9.21, 8.709], [9.809, 8.757, 10.259], [10.24, 2.065, 11.674], [6.322, 9.556, 6.222], [4.019, 7.942, 6.641], [8.679, 4.283, 8.496], [5.16, 5.756, 10.058], [10.198, 3.011, 12.939], [1.177, 5.092, 6.505], [6.14, 9.698, 7.84], [0.122, 8.522, 5.66], [8.709, 1.908, 11.164], [4.744, 5.787, 8.503], [5.435, 4.437, 5.887], [9.903, 0.354, 8.758], [5.753, 6.785, 11.203], [5.652, 0.36, 5.562], [0.051, 3.935, 6.283], [2.045, 3.915, 15.104], [9.838, 3.474, 7.678], [6.149, 2.68, 11.164], [8.956, 8.503, 7.696], [1.793, 0.113, 10.011], [1.918, 10.179, 11.537], [7.393, 2.27, 10.261], [4.578, 7.365, 8.077], [5.369, 8.294, 5.809], [9.338, 4.465, 5.329], [7.007, 10.222, 13.721], [8.583, 6.984, 5.418], [2.973, 9.179, 6.55], [0.521, 2.35, 10.269], [1.333, 9.26, 6.507], [5.412, 1.902, 7.724], [1.732, 1.198, 14.874], [9.041, 8.372, 6.074], [3.739, 2.292, 16.183], [1.845, 1.586, 6.406], [9.871, 6.688, 11.73], [5.596, 4.886, 7.45], [2.761, 2.492, 14.842], [5.828, 0.559, 8.7], [3.397, 1.702, 5.996], [0.916, 3.79, 17.88], [3.217, 5.222, 8.189], [0.969, 8.95, 8.064], [6.674, 5.241, 5.189], [6.445, 7.775, 23.385], [3.466, 10.234, 12.047], [10.401, 6.036, 23.758], [6.155, 9.694, 19.557], [8.76, 4.29, 13.817], [6.226, 2.484, 19.744], [2.343, 9.532, 23.806], [5.148, 9.524, 23.755], [2.661, 4.277, 21.982], [10.442, 4.288, 21.795], [1.054, 2.531, 20.049], [8.76, 2.53, 20.169], [2.343, 6.026, 23.799], [7.917, 0.778, 21.994], [6.443, 0.775, 23.382], [7.589, 9.529, 23.811], [7.408, 4.168, 19.718], [10.448, 0.779, 21.798], [5.766, 7.25, 18.801], [10.393, 2.54, 23.749], [2.667, 0.777, 21.99], [3.116, 7.491, 18.157], [5.198, 7.769, 21.796], [7.92, 7.782, 22.0], [4.79, 2.691, 18.27], [4.842, 9.064, 16.412], [8.922, 4.326, 18.405], [5.191, 4.274, 21.789], [2.337, 2.531, 23.8], [8.465, 7.909, 18.106], [0.431, 4.458, 15.965], [3.534, 2.599, 20.087], [10.101, 2.449, 18.623], [10.45, 7.793, 21.806], [7.04, 3.335, 14.292], [7.914, 4.283, 21.988], [3.781, 6.026, 22.272], [7.584, 2.528, 23.8], [9.032, 6.032, 22.284], [1.194, 4.281, 23.378], [9.762, 6.313, 18.568], [5.196, 0.771, 21.794], [8.73, 9.601, 20.079], [5.146, 6.02, 23.75], [9.8, 9.639, 18.013], [3.44, 4.296, 18.09], [2.071, 7.549, 19.831], [7.293, 8.023, 19.785], [5.142, 2.527, 23.747], [10.055, 9.443, 16.043], [0.426, 8.182, 18.857], [1.199, 7.782, 23.388], [1.194, 0.781, 23.383], [0.846, 5.837, 19.719], [3.783, 9.528, 22.277], [7.589, 6.025, 23.809], [9.027, 2.532, 22.275], [0.742, 0.557, 18.505], [10.399, 9.54, 23.769], [3.778, 2.528, 22.27], [3.799, 0.759, 18.363], [7.168, 8.68, 14.234], [6.08, 0.708, 14.602], [4.554, 5.994, 17.806], [8.253, 6.12, 20.144], [6.439, 4.276, 23.377], [2.331, 0.883, 19.736], [9.036, 9.532, 22.289], [2.668, 7.78, 21.993], [2.153, 4.24, 19.643], [5.973, 4.538, 18.359], [3.359, 5.938, 20.208], [7.394, 0.811, 19.693], [5.033, 8.236, 11.15], [4.51, 9.138, 18.423], [9.418, 3.152, 15.705], [8.438, 0.547, 14.069], [9.388, 7.442, 14.937], [5.454, 3.66, 12.867], [6.158, 1.684, 17.166], [7.62, 1.912, 15.726], [9.911, 8.804, 13.186], [8.05, 4.75, 12.027], [10.406, 6.299, 16.735], [6.009, 6.982, 14.572], [10.303, 5.498, 14.342], [3.0, 9.444, 20.148], [7.826, 6.01, 14.671], [4.848, 6.079, 15.918], [4.637, 0.486, 16.017], [0.02, 0.17, 14.325], [8.751, 0.982, 17.872]]}, "structure_after_r2SCAN": {"cell_angstrom": [10.5, 10.5, 29.0], "elements": "O Si O O O O O O Si Si O O O Si O O O Si O O Si O O O Si Si O Si Si Si Si O O O O O O Si Si O Si O Si O O O O O Si Si O O O Si O O O Si O O Si O Si O O Si Si O O O O O Hf O O O Hf O O O O O O O O O Hf O Hf O O O O O O O Hf O O O O O Hf O Hf O O O Hf O Hf Hf Hf O O O Hf O Hf Hf O O O Hf Hf O Hf O Hf O O Hf O O O Hf O Hf Hf Hf O Hf O O In O In O O Ho Ho O In O O O In O O O O In In O", "tags": "11000011000111110101000110110001100010001001010111000100100101010110100021211122221122221212212211122111121222221212111121122122212211111212211111111111111111111111", "positions_angstrom": [[1.386, 8.606, 11.722], [0.788, 1.142, 9.223], [7.84, 9.416, 5.656], [8.157, 5.403, 7.446], [1.144, 0.239, 5.903], [3.814, 4.537, 5.644], [6.161, 10.196, 12.181], [7.153, 0.869, 9.458], [5.002, 1.686, 6.179], [2.759, 5.348, 6.606], [5.724, 2.92, 5.433], [3.512, 2.612, 13.337], [4.754, 0.088, 9.853], [4.851, 9.82, 11.28], [5.366, 6.042, 12.593], [7.31, 6.926, 10.856], [7.448, 3.324, 8.954], [8.566, 5.886, 11.03], [1.737, 1.59, 8.025], [0.602, 0.62, 12.197], [8.158, 5.497, 5.818], [0.932, 2.723, 5.705], [3.029, 6.828, 6.025], [9.214, 5.188, 9.726], [10.293, 8.226, 11.689], [9.995, 9.21, 8.709], [9.765, 8.74, 10.237], [10.186, 2.036, 11.664], [6.322, 9.556, 6.222], [4.019, 7.942, 6.641], [8.679, 4.283, 8.496], [5.157, 5.711, 10.046], [10.068, 2.891, 12.994], [1.177, 5.092, 6.505], [6.14, 9.698, 7.84], [0.122, 8.522, 5.66], [8.669, 1.899, 11.126], [4.744, 5.787, 8.503], [5.435, 4.437, 5.887], [9.903, 0.354, 8.758], [5.709, 6.77, 11.17], [5.652, 0.36, 5.562], [0.051, 3.935, 6.283], [1.856, 3.901, 14.941], [9.838, 3.474, 7.678], [6.091, 2.664, 11.131], [8.956, 8.503, 7.696], [1.767, 0.1, 10.005], [1.863, 10.149, 11.524], [7.35, 2.265, 10.241], [4.578, 7.365, 8.077], [5.369, 8.294, 5.809], [9.338, 4.465, 5.329], [6.89, 10.138, 13.654], [8.583, 6.984, 5.418], [2.973, 9.179, 6.55], [0.505, 2.351, 10.284], [1.333, 9.26, 6.507], [5.412, 1.902, 7.724], [1.656, 1.142, 14.789], [9.041, 8.372, 6.074], [3.656, 2.368, 15.94], [1.845, 1.586, 6.406], [9.804, 6.682, 11.73], [5.596, 4.886, 7.45], [2.598, 2.505, 14.653], [5.8, 0.553, 8.688], [3.397, 1.702, 5.996], [0.504, 3.82, 17.697], [3.217, 5.222, 8.189], [0.969, 8.95, 8.064], [6.674, 5.241, 5.189], [5.92, 7.738, 23.098], [3.413, 10.18, 12.03], [9.876, 6.0, 23.471], [5.674, 9.632, 19.261], [8.488, 4.175, 13.765], [5.746, 2.494, 19.584], [1.818, 9.496, 23.518], [4.623, 9.487, 23.467], [2.137, 4.24, 21.694], [9.917, 4.252, 21.508], [0.582, 2.492, 19.78], [8.288, 2.47, 19.836], [1.819, 5.99, 23.512], [7.393, 0.742, 21.707], [5.919, 0.739, 23.094], [7.065, 9.492, 23.524], [6.962, 4.137, 19.443], [9.924, 0.743, 21.511], [5.321, 7.197, 18.542], [9.869, 2.503, 23.462], [2.143, 0.741, 21.703], [2.657, 7.441, 17.868], [4.674, 7.733, 21.509], [7.395, 7.746, 21.713], [4.352, 2.66, 18.049], [4.404, 8.99, 16.126], [8.48, 4.305, 18.136], [4.666, 4.238, 21.501], [1.813, 2.495, 23.513], [8.042, 7.84, 17.807], [0.209, 4.428, 15.758], [3.063, 2.55, 19.81], [9.661, 2.44, 18.316], [9.925, 7.757, 21.518], [6.747, 3.225, 14.208], [7.389, 4.247, 21.701], [3.257, 5.99, 21.984], [7.06, 2.492, 23.513], [8.507, 5.996, 21.997], [0.669, 4.244, 23.091], [9.344, 6.257, 18.298], [4.672, 0.734, 21.506], [8.227, 9.598, 19.757], [4.622, 5.983, 23.463], [9.38, 9.581, 17.775], [2.999, 4.251, 17.842], [1.628, 7.506, 19.55], [6.856, 7.982, 19.481], [4.618, 2.491, 23.46], [9.808, 9.345, 15.863], [-0.024, 8.144, 18.634], [0.675, 7.746, 23.101], [0.67, 0.744, 23.096], [0.4, 5.813, 19.498], [3.258, 9.491, 21.99], [7.065, 5.989, 23.522], [8.503, 2.496, 21.988], [0.278, 0.523, 18.25], [9.875, 9.504, 23.482], [3.253, 2.492, 21.983], [3.289, 0.724, 18.048], [7.074, 8.578, 14.133], [5.911, 0.518, 14.592], [4.118, 5.938, 17.557], [7.803, 6.086, 19.871], [5.915, 4.24, 23.089], [1.859, 0.844, 19.454], [8.511, 9.496, 22.002], [2.144, 7.743, 21.706], [1.699, 4.203, 19.4], [5.545, 4.476, 18.069], [2.921, 5.901, 19.921], [6.857, 0.802, 19.235], [4.962, 8.202, 11.084], [4.035, 9.083, 18.136], [9.2, 3.087, 15.653], [8.268, 0.515, 13.981], [9.163, 7.371, 14.739], [5.242, 3.664, 12.726], [5.806, 1.496, 17.151], [7.312, 1.799, 15.664], [9.791, 8.817, 13.115], [7.977, 4.705, 11.948], [10.13, 6.266, 16.524], [5.805, 6.947, 14.507], [10.038, 5.416, 14.154], [2.534, 9.409, 19.866], [7.589, 5.902, 14.625], [4.498, 6.034, 15.694], [4.257, 0.428, 15.788], [-0.151, 0.168, 14.258], [8.356, 0.949, 17.494]]}, "notes_on_the_results": {"known_limit": "Where our DFT code holds a lanthanide's 4f shell in the core, it uses pslibrary's PAW files with an added f projector. That projector was set by agreement with VASP, so a repeat in VASP isn't wholly independent. "}, "run_times": ["melt and quench of 2 cells with the learned potential PET-MAD, 64 runs (164 atoms): 1,989 to 6,169 s each on 4 vCPUs (AMD EPYC, Intel Xeon).", "r²SCAN relaxation in our DFT code, 128 runs (164 atoms): 141 to 1,187 s each on 16 vCPUs (AMD EPYC, Intel Xeon).", "HSE06 single point in our DFT code, 4 runs (164 atoms): 423 to 1,317 s each on 16 vCPUs (AMD EPYC, Intel Xeon)."]}